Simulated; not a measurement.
{"material": "YGa₂ on diamond(001)", "family": "contacts to diamond", "design": {"semiconductor": "diamond", "face": "(001)", "contact": "YGa2", "termination": null}, "name": "YGa₂ on diamond(001)", "semiconductor": "diamond", "semiconductor_face": "(001)", "contact": "YGa2", "contact_structure": "relaxed from COD 1523117", "contact_space_group": "P6/mmm", "spin": "none, so any magnetic order is left out", "terminating_element": null, "segregated_element": null, "method": "Periodic cells of alternating semiconductor and contact, each with two interfaces and its own orientation of the contact, which takes the strain. The learned potential PET-MAD chose each cell's endings and arrangement. Our DFT code then relaxed all but the semiconductor's middle in r²SCAN (PAW, 480 eV). A barrier joins r²SCAN's Fermi level to the bulk's HSE06 band edges through the electrostatic potential in that middle, with spin–orbit coupling in the valence edge. It and the interface energy are means of the cell's two interfaces. The interface energy is against the bulk semiconductor and the strained contact, whose strain energy is the learned potential's, at the chemical potentials given, which are in the middle of any range that is left free, and against the pure element for any added atoms. That with no reservoir has each cell at the potentials that favour it least, of those that the two crystals allow. A relaxation has settled once its forces are under 0.12 eV/Å and the next step promises under 0.03 eV, or once they are under 0.35 eV/Å and two steps have gained under 0.03 eV.", "check_against_measurements": {"summary": "This method failed its comparison with measurements on such contacts. Against published hole barriers of 38 contacts on bare or terminated diamond, it was 0.62 eV off (root mean square), and 0.31 eV too high on average. The difference between two contacts or terminations was 0.66 eV off, which ties with the 0.67 eV of predicting none. Compounds and interface energies are unchecked. That comparison came before terminated faces were made to keep their order, and a rerun of most of those cases was no better. The calculated gap is 5.30 eV, against a measured 5.47 (as quoted by Baumann and Nemanich, Journal of Applied Physics 83, 2072, 1998). So these values are this method's, and aren't known to be a real contact's.", "properties": {}}, "notes": ["with one cell, the barrier is that of the arrangement found, and another search could give a different one", "every interface is clean and at 0 K; the search lets the outer 3 to 4 Å of each crystal mix, which for a reactive metal can take up most or all of the contact, as that may be only 11 Å thick", "the search is short and can miss the lowest arrangement, and the barriers have no image lowering or band bending", "the k-mesh is shifted to leave out the zone's centre, so states at a band's very edge aren't sampled; a negative barrier means that the Fermi level lies in the band, and its size is rough", "VASP supplied the band edges' small steps from the k-mesh to the true extrema, and the spin–orbit shift"], "electron_barrier_eV": 3.99, "hole_barrier_eV": 1.31, "hse06_band_gap_eV": 5.3, "interface_energy_J_per_m2": 4.25, "interface_energy_with_no_reservoir_J_per_m2": 4.84, "values_are": "means over the cells", "cells_without_a_result": 0, "barrier_standard_error_eV": 0.14, "barrier_standard_error_is": "from the 0.14 eV by which such a contact's cells usually scatter", "chemical_potentials_against_the_elements_eV": {"C": 0.0, "Y": -1.18, "Ga": -0.59}, "cells": [{"contact_face": "(10-10)", "contact_strains_percent": [-3.8, -4.7], "area_angstrom2": 31.7, "formula": "C98Ga12Y8", "electron_barrier_eV": 3.99, "hole_barrier_eV": 1.31, "interface_energy_J_per_m2": 4.25, "k_mesh": [6, 6, 1], "largest_force_eV_per_angstrom": 0.198, "relaxation_settled": true, "thickest_mixed_layer_angstrom": 0.0, "contact_atoms": 20, "contact_atoms_over_3.6_angstrom_from_the_semiconductors": 12, "structure_from_the_learned_potential": {"lattice_angstrom": [[2.518, 5.035, 0.0], [-5.035, 2.518, 0.0], [1.487, -3.118, 31.694]], "species": ["Ga", "Ga", "Ga", "Ga", "Y", "Y", "C", "C", "C", "C", "C", "C", "C", "C", "C", "C", "C", "C", "C", "C", "C", "C", "C", "C", "C", "C", "C", "C", "C", "C", "C", "C", "C", "C", "C", "C", "C", "C", "C", "C", "C", "C", "C", "C", "C", "C", "C", "C", "C", "C", "C", "C", "C", "C", "C", "C", "C", "C", "C", "C", "C", "C", "C", "C", "C", "C", "C", "C", "C", "C", "C", "C", "C", "C", "C", "C", "C", "C", "C", "C", "C", "C", "C", "C", "C", "C", "C", "C", "C", "C", "C", "C", "C", "C", "C", "C", "C", "C", "C", "C", "C", "C", "C", "C", "Y", "Y", "Ga", "Ga", "Ga", "Ga", "Y", "Y", "Ga", "Ga", "Ga", "Ga", "Y", "Y"], "cartesian_positions_angstrom": [[-1.612, 1.387, -12.33], [-2.805, 5.173, -12.326], [-1.993, 3.374, -10.97], [1.417, 4.466, -10.967], [0.306, 1.83, -9.97], [-0.798, 6.022, -9.517], [-3.762, 2.939, -7.947], [-1.268, 2.024, -7.912], [-3.692, 4.558, -7.882], [1.232, 5.56, -7.806], [0.001, 2.44, -7.15], [0.013, 0.079, -7.14], [-2.51, 2.508, -7.135], [0.053, 5.106, -7.111], [-2.624, 4.955, -7.042], [0.016, 3.78, -6.324], [-2.528, 6.292, -6.309], [-2.421, 3.756, -6.212], [-0.084, 6.306, -6.21], [0.011, 1.26, -6.143], [1.254, 3.78, -5.372], [-1.218, 3.772, -5.347], [-1.29, 6.299, -5.345], [-1.269, 1.273, -5.312], [-3.766, 3.766, -5.307], [1.249, 5.038, -4.449], [-1.257, 5.034, -4.457], [-3.769, 5.036, -4.449], [-3.782, 2.518, -4.439], [-1.25, 2.523, -4.439], [0.0, 5.036, -3.561], [-2.518, 2.518, -3.561], [-2.518, 5.036, -3.561], [0.0, 0.0, -3.561], [0.0, 2.518, -3.561], [0.0, 6.294, -2.67], [-2.518, 3.777, -2.67], [-2.518, 6.294, -2.67], [0.0, 1.259, -2.67], [0.0, 3.777, -2.67], [1.259, 3.777, -1.78], [-1.259, 1.259, -1.78], [-1.259, 3.777, -1.78], [-1.259, 6.294, -1.78], [-3.777, 3.777, -1.78], [1.259, 5.036, -0.89], [-1.259, 2.518, -0.89], [-1.259, 5.036, -0.89], [-3.777, 2.518, -0.89], [1.259, 2.518, -0.89], [-2.518, 5.036, 0.0], [0.0, 0.0, 0.0], [0.0, 2.518, 0.0], [0.0, 5.036, 0.0], [-2.518, 2.518, 0.0], [-2.518, 6.294, 0.89], [0.0, 1.259, 0.89], [0.0, 3.777, 0.89], [-2.518, 1.259, 0.89], [-2.518, 3.777, 0.89], [-1.259, 3.777, 1.78], [-1.259, 6.294, 1.78], [-3.777, 3.777, 1.78], [1.259, 3.777, 1.78], [-1.259, 1.259, 1.78], [-1.259, 5.036, 2.67], [-3.777, 2.518, 2.67], [1.259, 2.518, 2.67], [1.259, 5.036, 2.67], [-1.259, 2.518, 2.67], [0.0, 2.518, 3.561], [0.0, 5.036, 3.561], [-2.518, 2.518, 3.561], [-2.518, 5.036, 3.561], [0.0, 0.0, 3.561], [-0.009, 3.775, 4.441], [-2.522, 6.294, 4.436], [0.01, 6.293, 4.446], [0.007, 1.26, 4.448], [-2.52, 3.777, 4.447], [-1.254, 6.3, 5.316], [-3.773, 3.773, 5.338], [1.246, 3.761, 5.324], [-1.271, 3.772, 5.338], [-1.242, 1.247, 5.348], [-1.282, 5.047, 6.187], [1.271, 5.007, 6.198], [-3.746, 2.514, 6.216], [1.216, 2.511, 6.23], [-1.256, 2.517, 6.251], [-0.02, 5.034, 7.027], [-4.947, 2.501, 7.082], [-2.607, 5.052, 7.098], [-2.502, 2.527, 7.182], [-0.025, 2.505, 7.208], [-2.457, 3.854, 7.972], [-0.068, 1.176, 7.977], [-2.512, 6.298, 8.015], [-0.021, 6.218, 8.021], [-0.008, 3.852, 8.031], [-1.223, 0.715, 8.72], [1.27, 4.24, 8.766], [-1.35, 4.244, 8.811], [-1.275, 5.933, 8.835], [-3.794, 3.212, 10.175], [-0.172, 4.807, 10.778], [-2.908, 5.736, 11.753], [-1.156, 2.113, 11.758], [-2.022, 3.93, 13.112], [1.882, 5.204, 13.118], [0.52, 2.696, 14.421], [-0.702, 6.428, 14.397], [-2.009, 3.926, 15.584], [1.804, 5.191, 15.595], [-2.606, 5.819, 16.907], [-1.319, 2.059, 16.905], [-0.09, 4.577, 18.138], [-3.848, 3.288, 18.086]]}, "structure_relaxed_in_r2scan": {"lattice_angstrom": [[2.518, 5.035, 0.0], [-5.035, 2.518, 0.0], [1.897, -3.17, 31.391]], "species": ["Ga", "Ga", "Ga", "Ga", "Y", "Y", "C", "C", "C", "C", "C", "C", "C", "C", "C", "C", "C", "C", "C", "C", "C", "C", "C", "C", "C", "C", "C", "C", "C", "C", "C", "C", "C", "C", "C", "C", "C", "C", "C", "C", "C", "C", "C", "C", "C", "C", "C", "C", "C", "C", "C", "C", "C", "C", "C", "C", "C", "C", "C", "C", "C", "C", "C", "C", "C", "C", "C", "C", "C", "C", "C", "C", "C", "C", "C", "C", "C", "C", "C", "C", "C", "C", "C", "C", "C", "C", "C", "C", "C", "C", "C", "C", "C", "C", "C", "C", "C", "C", "C", "C", "C", "C", "C", "C", "Y", "Y", "Ga", "Ga", "Ga", "Ga", "Y", "Y", "Ga", "Ga", "Ga", "Ga", "Y", "Y"], "cartesian_positions_angstrom": [[-2.018, 1.198, -12.123], [-3.107, 5.043, -12.123], [-2.125, 3.236, -10.8], [0.916, 4.26, -10.71], [0.107, 1.609, -9.837], [-1.32, 5.607, -9.297], [-3.767, 2.87, -7.978], [-1.281, 2.065, -7.892], [-3.673, 4.591, -7.944], [1.201, 5.545, -7.852], [0.002, 2.449, -7.16], [0.005, 0.06, -7.157], [-2.53, 2.514, -7.133], [0.048, 5.113, -7.089], [-2.568, 4.956, -7.086], [0.015, 3.783, -6.317], [-2.535, 6.282, -6.303], [-2.44, 3.755, -6.217], [-0.083, 6.314, -6.203], [0.015, 1.256, -6.167], [1.259, 3.775, -5.382], [-1.227, 3.776, -5.35], [-1.292, 6.299, -5.34], [-1.273, 1.271, -5.32], [-3.758, 3.762, -5.315], [1.251, 5.036, -4.46], [-1.259, 5.035, -4.454], [-3.77, 5.037, -4.458], [-3.785, 2.513, -4.439], [-1.248, 2.522, -4.448], [0.0, 5.036, -3.561], [-2.518, 2.518, -3.561], [-2.518, 5.036, -3.561], [0.0, 0.0, -3.561], [0.0, 2.518, -3.561], [0.0, 6.294, -2.67], [-2.518, 3.777, -2.67], [-2.518, 6.294, -2.67], [0.0, 1.259, -2.67], [0.0, 3.777, -2.67], [1.259, 3.777, -1.78], [-1.259, 1.259, -1.78], [-1.259, 3.777, -1.78], [-1.259, 6.294, -1.78], [-3.777, 3.777, -1.78], [1.259, 5.036, -0.89], [-1.259, 2.518, -0.89], [-1.259, 5.036, -0.89], [-3.777, 2.518, -0.89], [1.259, 2.518, -0.89], [-2.518, 5.036, 0.0], [0.0, 0.0, 0.0], [0.0, 2.518, 0.0], [0.0, 5.036, 0.0], [-2.518, 2.518, 0.0], [-2.518, 6.294, 0.89], [0.0, 1.259, 0.89], [0.0, 3.777, 0.89], [-2.518, 1.259, 0.89], [-2.518, 3.777, 0.89], [-1.259, 3.777, 1.78], [-1.259, 6.294, 1.78], [-3.777, 3.777, 1.78], [1.259, 3.777, 1.78], [-1.259, 1.259, 1.78], [-1.259, 5.036, 2.67], [-3.777, 2.518, 2.67], [1.259, 2.518, 2.67], [1.259, 5.036, 2.67], [-1.259, 2.518, 2.67], [0.0, 2.518, 3.561], [0.0, 5.036, 3.561], [-2.518, 2.518, 3.561], [-2.518, 5.036, 3.561], [0.0, 0.0, 3.561], [-0.007, 3.775, 4.45], [-2.522, 6.295, 4.448], [0.003, 6.295, 4.45], [0.001, 1.257, 4.456], [-2.526, 3.778, 4.454], [-1.253, 6.296, 5.33], [-3.78, 3.777, 5.351], [1.245, 3.769, 5.333], [-1.27, 3.775, 5.346], [-1.252, 1.259, 5.349], [-1.279, 5.048, 6.206], [1.275, 5.02, 6.204], [-3.741, 2.51, 6.232], [1.225, 2.522, 6.24], [-1.259, 2.518, 6.267], [-0.014, 5.035, 7.053], [-4.952, 2.492, 7.094], [-2.598, 5.058, 7.105], [-2.496, 2.524, 7.195], [-0.018, 2.511, 7.204], [-2.466, 3.857, 7.974], [-0.044, 1.179, 7.979], [-2.507, 6.294, 8.026], [-0.004, 6.227, 8.051], [0.002, 3.843, 8.051], [-1.197, 0.747, 8.742], [1.283, 4.229, 8.786], [-1.36, 4.221, 8.83], [-1.271, 5.94, 8.871], [-3.733, 3.196, 10.203], [-0.11, 4.691, 10.728], [-2.916, 5.579, 11.685], [-0.92, 2.041, 11.605], [-1.934, 3.775, 13.015], [2.019, 5.098, 13.013], [0.615, 2.556, 14.4], [-0.604, 6.26, 14.31], [-1.939, 3.748, 15.488], [1.917, 5.037, 15.493], [-2.539, 5.645, 16.788], [-1.2, 1.899, 16.794], [-0.017, 4.42, 17.972], [-3.756, 3.092, 17.88]]}}], "notes_on_the_results": {"notes": ["the search could add or remove atoms at the chemical potentials given, as if from a reservoir, and the interface energy includes what that gained; had the two crystals been their only source, with pure elements left over, the same cells would give 4.84 J/m², or less if those elements reacted in turn"]}, "run_times": ["structure search with the learned potential PET-MAD (118 atoms): 825 s on 16 vCPUs (AMD EPYC).", "r²SCAN relaxation in our DFT code (118 atoms): 119 s on 16 vCPUs (AMD EPYC).", "r²SCAN single point in our DFT code (118 atoms): 137 s on 16 vCPUs (AMD EPYC)."]}